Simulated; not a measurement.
{"material": "amorphous SiO₂/largely crystalline HfO₂ with an oxide layer of 75% Be and 25% Tb", "family": "dipole layers between amorphous silica and largely crystalline hafnia", "design": {"dopant": "Be", "codopant": "Tb", "share": 25}, "added_cations_1e14_per_cm2": {"Be": 5.44, "Tb": 1.81}, "method": "Learned potentials made this structure. NEP89 quenched the two films, and PET-MAD relaxed them, and then, with every mass set to 25 u, melted the middle of the stack at 5000 K, held it at 3200 K for 4.5 ps, cooled it to 1400 K in 9 ps and then to 100 K, and relaxed it. r²SCAN in our DFT code at 500 eV (PAW, Γ point, dipole correction) then relaxed it for up to 12 steps, towards 0.12 eV/Å. Atoms tagged 0 stayed where the potentials put them, and those tagged 2 moved as one body. The undoped stacks' and crystalline oxides' values were calculated beforehand in our DFT code, with the same PAW files. A threshold shift is the vacuum step of a blank, which is the same stack with a layer of HfO₂, less this stack's. The learned potential is poor for open 4f shells, so it melted Y in place of Tb, and only the DFT relaxation tells the two apart. There Tb is trivalent, with its 4f electrons held in the core, so their levels are left out of the gap.", "check_against_measurements": "This method missed its check: for six elements, differences between mean shifts were 0.32 V off, where 0.25 was allowed and predicting no change gives 0.44. That supports a large change's direction, and not its size. The other quantities are unchecked. No measured shift was compared for Be. No measured shift was compared for Tb.", "limits": "There is no silicon channel, gate metal or fixed charge, and the layer was put at the interface by hand. The potentials have no explicit long-range electrostatics. PET-MAD's energies favour large dipoles more than r²SCAN's do, so it probably exaggerates differences between layers. The slab's free faces can set its gap. The melt's height is fixed by an assumed volume for each oxide, which the added thickness mostly repeats.", "note": "This is one small glass. Its step scatters from glass to glass by 0.6 to 1.2 V, depending on the layer, so only the mean of many is a prediction. A state's shares are as our DFT code divides it among the atoms, and another division would give other shares.", "caution": "Some of these results are doubtful; see the notes after them.", "zero_of_the_shifts": "The blank only adds HfO₂ to HfO₂, which should shift nothing, yet its vacuum step lies 0.26 ± 0.05 V from that of the stack with no layer, for an unknown cause. So the zero of these shifts is unsure by about that much, and those from the blank were mostly more negative than the measured ones. This layer's mean shift is negative from the blank and positive from the stack with no layer, so the calculation doesn't show which way it moves a threshold.", "threshold_shift_of_all_cells_V": {"mean": -0.131, "standard_error": 0.073, "cells": 128, "mean_from_the_stack_with_no_layer": 0.133}, "r2SCAN": {"vacuum_step_hafnia_less_silica_eV": 0.014, "slab_gap_eV": 3.911, "highest_filled_state_shares": {"O": 0.96, "Si": 0.0, "Hf": 0.04, "Be": 0.0, "Tb": 0.0}, "lowest_empty_state_shares": {"O": 0.55, "Si": 0.08, "Hf": 0.3, "Be": 0.03, "Tb": 0.04}, "threshold_shift_V": -1.429, "largest_force_left_eV_per_angstrom": 0.436, "dopants": {"Be": {"effective_coordination_number": 3.39, "oxygen_bond_angstrom": 1.589, "share_of_its_oxygens_on_Si": 0.32, "share_of_its_oxygens_on_Hf": 0.79}, "Tb": {"effective_coordination_number": 6.33, "oxygen_bond_angstrom": 2.324, "share_of_its_oxygens_on_Si": 0.5, "share_of_its_oxygens_on_Hf": 0.57}}, "Si_O_Si_bridges": 42, "oxygens_on_one_Si": 13, "O_O_bonds": 0}, "structure_from_the_learned_potentials": {"cell_angstrom": [10.5, 10.5, 28.0], "elements": "O O O O O Si Si O Si Si Si O Si Si O O O Si O Si Si O O Si Si Si O O O O O Si O O O O O O O O Si O O O Si O O O O O O O O Si O O O Si Si O Si Si Si O Si O Si O O O O O Hf O O O Hf O Hf O O O O O O O Hf O O O Hf Hf O O O O Hf O O O O O O Hf Hf O Hf O Hf O O Hf O O Hf Hf O O Hf O Hf O Hf O Hf O Hf O O Hf O Hf O O Hf O O O O O O O Hf Hf O Be O Be Be Tb Tb O O O O Be O O Be Be O", "tags": "10101100000011110010110100110001001100111010000101011100101101001011011021122222121211221221222121211111111222211122211221121112221212122121121111111111111111111", "positions_angstrom": [[7.25, 8.174, 11.959], [6.463, 9.793, 5.237], [4.716, 3.474, 13.729], [7.145, 3.904, 5.618], [5.709, 5.999, 12.494], [9.093, 0.931, 8.863], [5.062, 9.721, 6.075], [4.737, 3.018, 6.161], [2.286, 0.317, 6.155], [1.471, 7.931, 7.424], [6.609, 5.971, 8.51], [3.157, 4.156, 7.891], [0.704, 8.479, 10.594], [9.158, 4.741, 11.689], [1.162, 8.234, 9.047], [1.482, 7.397, 11.517], [5.326, 6.929, 8.136], [5.747, 4.28, 6.353], [9.613, 8.196, 10.912], [3.699, 2.698, 7.351], [8.266, 9.186, 10.983], [4.958, 2.646, 11.143], [3.79, 0.089, 5.519], [1.686, 5.82, 11.596], [8.681, 3.822, 6.186], [6.807, 9.943, 8.504], [8.233, 10.368, 12.187], [1.241, 9.905, 11.328], [4.597, 8.189, 5.965], [6.177, 4.528, 7.904], [0.676, 4.201, 8.53], [3.949, 1.974, 10.126], [8.748, 3.639, 7.806], [8.982, 10.395, 5.298], [8.234, 5.889, 12.29], [6.764, 6.167, 10.104], [1.889, 9.407, 6.866], [8.011, 6.479, 7.789], [9.721, 2.235, 9.719], [7.495, 0.964, 8.632], [2.176, 4.128, 9.178], [4.516, 2.015, 8.57], [0.21, 5.123, 11.925], [9.978, 0.842, 7.514], [9.97, 1.032, 5.898], [5.452, 10.163, 7.614], [8.366, 7.775, 5.475], [2.479, 2.767, 10.0], [2.732, 6.909, 7.171], [9.347, 10.359, 10.036], [0.962, 0.732, 5.291], [7.161, 3.902, 14.764], [9.587, 10.333, 16.741], [6.914, 6.618, 11.652], [9.45, 2.54, 5.539], [2.49, 1.681, 7.028], [3.614, 8.964, 12.402], [7.912, 9.303, 5.816], [2.788, 10.291, 11.938], [6.987, 9.234, 9.902], [9.066, 6.73, 6.53], [3.91, 8.382, 13.911], [4.341, 6.862, 6.826], [4.889, 5.607, 5.921], [9.534, 0.901, 15.515], [9.337, 5.275, 5.848], [9.73, 3.732, 9.027], [3.537, 0.477, 10.667], [0.046, 7.358, 6.86], [2.324, 5.375, 10.186], [9.014, 4.665, 10.1], [7.828, 9.237, 7.45], [9.633, 9.372, 21.223], [6.494, 3.927, 17.602], [9.473, 2.332, 16.439], [0.246, 0.622, 20.944], [6.965, 7.621, 22.314], [5.813, 2.371, 22.753], [4.374, 2.37, 21.234], [3.005, 9.363, 22.696], [9.378, 9.255, 19.127], [0.561, 5.872, 22.759], [8.767, 3.394, 12.519], [5.814, 5.875, 22.753], [2.359, 5.277, 12.935], [9.793, 2.263, 19.02], [6.966, 4.122, 22.319], [3.004, 5.866, 22.707], [1.522, 2.662, 17.639], [0.247, 4.12, 20.947], [9.631, 2.372, 21.226], [8.814, 6.92, 15.394], [2.968, 0.62, 20.748], [5.494, 4.12, 20.937], [3.005, 2.362, 22.712], [8.96, 7.184, 17.272], [9.632, 5.872, 21.222], [3.924, 7.118, 16.82], [0.562, 2.369, 22.763], [5.728, 1.463, 16.042], [1.277, 10.041, 18.291], [6.68, 6.522, 15.308], [3.881, 6.754, 14.248], [4.688, 4.024, 18.281], [5.373, 5.312, 14.271], [8.037, 1.012, 14.873], [5.397, 0.058, 17.597], [5.495, 7.618, 20.928], [4.376, 5.868, 21.233], [2.971, 7.608, 20.748], [8.252, 2.375, 22.691], [3.434, 7.613, 18.606], [5.43, 8.856, 14.275], [1.593, 7.364, 17.814], [1.714, 7.617, 22.332], [1.712, 4.117, 22.339], [8.221, 4.122, 20.734], [7.934, 8.649, 14.815], [0.978, 4.28, 13.976], [8.221, 0.626, 20.734], [6.962, 0.622, 22.317], [1.877, 2.676, 15.0], [8.836, 0.578, 18.673], [8.253, 9.372, 22.684], [10.464, 8.543, 17.526], [4.263, 2.228, 19.06], [2.472, 1.024, 18.528], [2.969, 4.109, 20.755], [0.563, 9.369, 22.76], [4.378, 9.368, 21.225], [1.68, 5.052, 15.746], [1.714, 0.618, 22.335], [4.263, 9.441, 19.013], [0.249, 7.622, 20.939], [7.235, 2.649, 16.332], [5.814, 9.372, 22.747], [8.253, 5.875, 22.686], [7.114, 1.122, 18.031], [8.224, 7.619, 20.731], [3.522, 0.59, 16.926], [4.276, 5.846, 19.11], [5.492, 0.622, 20.932], [6.945, 10.162, 13.743], [2.243, 7.037, 15.773], [3.791, 3.728, 16.579], [2.218, 3.579, 16.373], [6.112, 9.065, 16.742], [8.436, 4.094, 13.966], [6.406, 8.139, 15.5], [9.936, 1.31, 11.928], [3.946, 1.736, 14.906], [2.716, 8.829, 14.88], [9.582, 5.013, 14.523], [5.59, 1.054, 13.283], [0.251, 7.742, 15.549], [10.498, 2.624, 17.703], [0.049, 0.775, 14.288], [2.592, 0.77, 13.222], [5.224, 2.452, 12.616], [1.373, 1.613, 13.873], [0.834, 2.642, 12.77]]}, "structure_after_r2SCAN": {"cell_angstrom": [10.5, 10.5, 28.0], "elements": "O O O O O Si Si O Si Si Si O Si Si O O O Si O Si Si O O Si Si Si O O O O O Si O O O O O O O O Si O O O Si O O O O O O O O Si O O O Si Si O Si Si Si O Si O Si O O O O O Hf O O O Hf O Hf O O O O O O O Hf O O O Hf Hf O O O O Hf O O O O O O Hf Hf O Hf O Hf O O Hf O O Hf Hf O O Hf O Hf O Hf O Hf O Hf O O Hf O Hf O O Hf O O O O O O O Hf Hf O Be O Be Be Tb Tb O O O O Be O O Be Be O", "tags": "10101100000011110010110100110001001100111010000101011100101101001011011021122222121211221221222121211111111222211122211221121112221212122121121111111111111111111", "positions_angstrom": [[7.242, 7.988, 11.891], [6.463, 9.793, 5.237], [4.768, 3.214, 13.719], [7.145, 3.904, 5.618], [6.027, 5.504, 12.509], [9.105, 0.887, 8.866], [5.062, 9.721, 6.075], [4.737, 3.018, 6.161], [2.286, 0.317, 6.155], [1.471, 7.931, 7.424], [6.609, 5.971, 8.51], [3.157, 4.156, 7.891], [0.688, 8.32, 10.567], [9.228, 4.552, 11.679], [1.21, 8.139, 9.042], [1.353, 7.198, 11.526], [5.326, 6.929, 8.136], [5.747, 4.28, 6.353], [9.587, 8.057, 10.78], [3.699, 2.698, 7.351], [8.243, 9.019, 10.911], [4.882, 2.513, 11.127], [3.79, 0.089, 5.519], [1.659, 5.65, 11.697], [8.681, 3.822, 6.186], [6.807, 9.943, 8.504], [8.283, 10.161, 12.112], [1.286, 9.72, 11.277], [4.597, 8.189, 5.965], [6.177, 4.528, 7.904], [0.676, 4.201, 8.53], [3.902, 1.862, 10.084], [8.748, 3.639, 7.806], [8.982, 10.395, 5.298], [8.496, 5.84, 12.278], [6.809, 6.07, 10.099], [1.889, 9.407, 6.866], [8.011, 6.479, 7.789], [9.749, 2.182, 9.7], [7.501, 0.95, 8.656], [2.181, 4.068, 9.201], [4.516, 2.015, 8.57], [0.322, 4.717, 11.819], [9.978, 0.842, 7.514], [9.97, 1.032, 5.898], [5.452, 10.163, 7.614], [8.366, 7.775, 5.475], [2.424, 2.636, 9.924], [2.732, 6.909, 7.171], [9.372, 10.252, 9.961], [0.962, 0.732, 5.291], [7.25, 3.431, 14.757], [9.742, 9.705, 16.371], [7.048, 6.392, 11.673], [9.45, 2.54, 5.539], [2.49, 1.681, 7.028], [3.712, 8.726, 12.204], [7.912, 9.303, 5.816], [2.879, 10.069, 11.794], [6.956, 9.168, 9.87], [9.066, 6.73, 6.53], [4.071, 8.129, 13.699], [4.341, 6.862, 6.826], [4.889, 5.607, 5.921], [9.806, 0.405, 15.296], [9.337, 5.275, 5.848], [9.736, 3.688, 9.024], [3.533, 0.313, 10.504], [0.046, 7.358, 6.86], [2.431, 5.196, 10.342], [8.998, 4.595, 10.098], [7.828, 9.237, 7.45], [9.987, 8.66, 20.949], [6.769, 3.274, 17.529], [9.805, 1.779, 16.287], [0.6, -0.089, 20.669], [7.318, 6.91, 22.04], [6.167, 1.66, 22.479], [4.728, 1.659, 20.959], [3.359, 8.652, 22.421], [9.765, 8.564, 18.852], [0.915, 5.161, 22.485], [8.764, 3.175, 12.41], [6.168, 5.164, 22.479], [2.149, 5.31, 13.199], [10.098, 1.649, 18.825], [7.319, 3.411, 22.045], [3.358, 5.155, 22.433], [1.82, 2.22, 17.573], [0.6, 3.409, 20.672], [9.984, 1.661, 20.952], [8.999, 6.593, 15.098], [3.322, -0.091, 20.474], [5.847, 3.409, 20.663], [3.359, 1.651, 22.438], [9.229, 6.776, 16.959], [9.986, 5.161, 20.948], [4.209, 6.133, 16.39], [0.915, 1.658, 22.489], [6.052, 0.799, 15.81], [1.24, 9.818, 17.904], [6.92, 6.18, 15.144], [4.145, 6.5, 13.875], [4.968, 3.35, 18.158], [5.512, 4.979, 14.333], [8.355, 0.722, 14.614], [5.665, -0.471, 17.497], [5.849, 6.907, 20.654], [4.73, 5.157, 20.958], [3.325, 6.897, 20.473], [8.606, 1.664, 22.417], [3.909, 6.922, 18.197], [5.545, 8.633, 14.148], [2.082, 7.088, 17.406], [2.067, 6.906, 22.058], [2.066, 3.406, 22.065], [8.575, 3.41, 20.46], [8.054, 8.355, 14.621], [1.026, 3.872, 14.059], [8.575, -0.085, 20.46], [7.316, -0.089, 22.042], [2.021, 2.231, 14.952], [9.26, -0.092, 18.412], [8.606, 8.661, 22.41], [10.803, 8.041, 17.171], [4.637, 1.485, 18.813], [2.682, 0.505, 18.346], [3.323, 3.398, 20.481], [0.916, 8.658, 22.486], [4.732, 8.657, 20.951], [1.841, 4.547, 15.781], [2.068, -0.093, 22.06], [4.58, 8.738, 18.779], [0.603, 6.911, 20.664], [7.513, 2.065, 16.214], [6.167, 8.66, 22.472], [8.607, 5.164, 22.412], [7.497, 0.468, 17.796], [8.577, 6.908, 20.457], [3.764, 0.032, 16.803], [4.63, 5.195, 18.853], [5.845, -0.089, 20.657], [7.019, 9.956, 13.672], [2.502, 6.5, 15.357], [4.039, 3.098, 16.464], [2.44, 3.098, 16.316], [6.219, 8.459, 16.638], [8.456, 3.696, 13.901], [6.628, 7.787, 15.301], [9.986, 1.092, 11.884], [4.145, 1.337, 14.851], [2.907, 8.443, 14.75], [9.641, 4.565, 14.461], [5.72, 0.852, 13.111], [0.506, 7.203, 15.202], [10.803, 2.072, 17.553], [0.306, 0.299, 14.061], [2.792, 0.509, 13.098], [5.264, 2.265, 12.559], [1.561, 1.261, 13.762], [0.954, 2.355, 12.748]]}, "notes_on_the_results": {"known_limit": "Where our DFT code holds a lanthanide's 4f shell in the core, it uses pslibrary's PAW files with an added f projector. That projector was set by agreement with VASP, so a repeat in VASP isn't wholly independent. "}, "run_times": ["melt and quench of 2 cells with the learned potential PET-MAD, 64 runs (161 atoms): 2,638 to 6,477 s each on 4 vCPUs (AMD EPYC, Intel Xeon).", "r²SCAN relaxation in our DFT code, 128 runs (161 atoms): 132 to 972 s each on 16 vCPUs (AMD EPYC, Intel Xeon).", "HSE06 single point in our DFT code, 4 runs (161 atoms): 801 to 875 s each on 16 vCPUs (AMD EPYC, Intel Xeon)."]}